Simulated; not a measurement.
{"what": "One H atom of 25 eV hits bare Cu(111), along the normal, as an ion from a plasma would", "aimed_at": "a point 0.1 Å from the highest Cu atom", "series": "Other records change one of the energy, the projectile, the angle, the aim and the surface.", "method": "Born–Oppenheimer dynamics on r²SCAN forces from plane-wave PAW DFT in VASP, at a cutoff of 400 eV, with the PAW files Cu and H_GW, the Γ point, Gaussian smearing of 0.2 eV and no dipole correction. Our script moved the atoms by velocity Verlet, with a varying time step. The slab was relaxed in r²SCAN, to forces of 0.03 eV/Å, and starts at rest, with no thermal or zero-point motion. The H arrives as a neutral atom with 25 eV far from the surface, and stands for an ion that has been neutralised on its way in. It starts 1.3 Å beyond a bond's length, without spin, which the metal would soon quench, and at the speed that gives the total energy of the spin-polarised atom far away. The atoms at the slab's back are on weak springs, with friction and a mass of at least 16 daltons, so that they take up the shock as a deep solid would. Atoms over 5.2 Å to the side of the first contact have a weaker friction, which takes up what would have spread sideways, unless the projectile has touched them or they're off their sites. Spin-polarised states are tried as atoms come loose, but only for H and for those with two or more unpaired electrons when free, and not always for fast ones, which can be taken out from 1 Å beyond a bond's length. If a trial's state is lower, and the atom or group that gains the moment is loose, that gets the difference back as motion, having been pulled back by too high a state. Otherwise the difference is lost. Whatever comes clear of the slab is taken out of the cell, and its energy is corrected for the rest of its way by calculating it and the slab apart. The run ends 60 fs after the last atom had 1 eV or was on its way out, or at a limit of time or steps. It goes on for up to 510 fs after the hardest collision while a halogen, or a projectile heavier than He, is driven in and most of the energy is potential, since it may then rebound. If a bond has changed, an atom other than H is over 2 Å from its place, or the slab has gained or lost an atom, it's then relaxed with its back held, which is a sudden quench.", "surface": "The slab was cut from the bulk crystal, with 5 atomic layers. The lowest 2 are held at the bulk's places. For this impact it was repeated sideways, to 2.58 times the area. The cell is Cu₁₅₅, over 170 Å², and 8.2 Å thick. Here only 31 atoms count as its back, and the rest are free.", "known_errors": "This is one trajectory, and no yield or mean. The first collision changes smoothly with the aim and the energy, but what leaves and what damage stays can change wholly with a shift of a few tenths of an Å, as a real surface's vibrations would bring. The surface is undamaged, where one under a plasma is soon disordered. The electrons stay in their ground state, so an ion's neutralisation energy and any heating of the electrons are left out. Along the part of its path that lies no more than 1 Å outside the slab, Lindhard and Scharff's formula puts the projectile's loss to them at 0.2 eV (under 1% of its energy), which is only a rough guide for so slow an atom. For H on a metal the loss to the electrons may well be larger than the loss to the atoms that is calculated here: in simulations with electronic friction, H of 2.76 eV on W(110) gave the atoms only 3 to 16% of its mean loss (Martin-Barrios et al., Phys. Chem. Chem. Phys. 24, 20813 (2022)). The usual cells' sizes and frictions were tested with the learned potential NEP89 and a ZBL repulsion, on 780 impacts of Ar at 25 to 75 eV on 13 surfaces, against cells of about 800 to 1,500 atoms, which for the amorphous ones were wider but no deeper. The projectile's fate was the same in 97%, and the energy that it kept differed by a mean 0.4% of the impact's. Where either cell lost an atom off its top, both lost as many in about 70%. The counts of broken bonds differed by 28% of their mean. This sort of impact hasn't been checked against measurements.", "depths": "Depths count down from the host's top, which is the highest atom of its own elements in the slab at rest, outside any loose molecule, and are negative above that. Bonds are judged by distance.", "first_atoms_near_the_line_of_flight_in_r²SCAN": [{"atom": "Cu", "depth_Å": 0.0, "off_the_line_by_Å": 0.1, "bonded_to": "9 Cu", "its_shortest_bond_Å": 2.51, "Bader_charge_e": -0.03}, {"atom": "Cu", "depth_Å": 2.08, "off_the_line_by_Å": 1.36, "bonded_to": "12 Cu", "its_shortest_bond_Å": 2.52, "Bader_charge_e": 0.03}, {"atom": "Cu", "depth_Å": 2.08, "off_the_line_by_Å": 1.47, "bonded_to": "12 Cu", "its_shortest_bond_Å": 2.52, "Bader_charge_e": 0.03}, {"atom": "Cu", "depth_Å": 2.08, "off_the_line_by_Å": 1.53, "bonded_to": "12 Cu", "its_shortest_bond_Å": 2.51, "Bader_charge_e": 0.03}], "starting_structure": {"about": "36 atoms at and beneath the first contact, relaxed in r²SCAN. All places are in Cartesian Å, with x and y from the aim, and z from the host's top. The line of flight crosses x = y = 0 at z = 0.00.", "cell": [[13.081, 5.035, 0.0], [-10.901, 8.811, 0.0], [0.0, 0.0, 22.2]], "atoms": ["Cu -0.09 -0.03 0.00", "Cu 2.09 1.22 0.00", "Cu 2.09 -1.29 0.00", "Cu -0.09 2.49 0.00", "Cu -0.09 -2.56 0.00", "Cu -2.28 1.22 0.00", "Cu -2.27 -1.29 0.00", "Cu 4.27 -0.04 0.00", "Cu 2.09 3.74 0.00", "Cu 2.09 -3.81 0.00", "Cu -2.27 3.74 0.00", "Cu -2.28 -3.81 0.00", "Cu -4.45 -0.04 0.00", "Cu 4.27 2.48 0.00", "Cu 4.28 -2.56 0.00", "Cu -0.09 5.00 0.00", "Cu -0.09 -5.07 0.00", "Cu -4.45 2.49 0.00", "Cu 1.36 -0.03 -2.08", "Cu -0.82 1.22 -2.08", "Cu -0.82 -1.29 -2.08", "Cu 1.36 2.49 -2.08", "Cu 1.37 -2.55 -2.08", "Cu -3.00 -0.03 -2.08", "Cu 3.55 1.23 -2.08", "Cu 3.54 -1.29 -2.08", "Cu -0.82 3.75 -2.08", "Cu -0.81 -3.81 -2.08", "Cu -3.00 2.49 -2.08", "Cu -3.00 -2.55 -2.08", "Cu 0.64 1.23 -4.15", "Cu 0.64 -1.29 -4.16", "Cu -1.54 -0.03 -4.16", "Cu 2.82 -0.04 -4.15", "Cu -1.55 2.49 -4.16", "Cu -1.55 -2.55 -4.15"]}, "run_times": ["r²SCAN relaxation in VASP (155 atoms): 2,697 s on 32 vCPUs (Intel Xeon).", "single points of a free atom or molecule in VASP, in several spin states (r²SCAN) (1 atoms): 30 s on 16 vCPUs (AMD EPYC).", "a leg of a r²SCAN trajectory in VASP (156 atoms): 9,671 s on 32 vCPUs (AMD EPYC).", "single points in VASP (r²SCAN, r²SCAN+rVV10, PBEsol, RPBE), 2 runs (155 to 156 atoms): 1,186 to 1,386 s each on 32 vCPUs (AMD EPYC).", "single points of a free atom or molecule in VASP, in several spin states (r²SCAN, r²SCAN+rVV10, PBEsol, RPBE) (1 atoms): 65 s on 16 vCPUs (AMD EPYC).", "r²SCAN single point in VASP, with Bader's charges by critic2 (155 atoms): 992 s on 32 vCPUs (Intel Xeon)."]}